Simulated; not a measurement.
{"formula": "MgAuSn", "space_group": "F-43m", "property": "electron–phonon coupling and superconductivity", "method": {"name": "Harmonic phonons and their coupling to the electrons by linear response in r²SCAN, without spin–orbit coupling, and then the isotropic Eliashberg equations, with an assumed μ* of 0.13, the conventional value (arXiv:cond-mat/9604124), which we take at the phonons' root mean square energy", "program": "dft", "known_error": "In our tests on 39 superconductors it gave 0.3 to 5.5 times the measured transition temperature, and typically 1.3 times, on 20 its λ was typically 1.5 times the value inferred from experiment, and a few metals that hardly superconduct, or don't, got transitions of up to 12 K."}, "notes": ["The mesh of phonons stands for a supercell 14 Å wide. The electrons' smearing of 0.4 eV, with which the phonons were calculated, can hide a weak charge-density wave. For the sums over the Fermi surface, the phonons and their coupling were interpolated onto a much denser mesh.", "Spin–orbit coupling is left out, which may matter with Au.", "A transition temperature of zero means that none was found down to 0.1 K."], "caution": "Some of these results are doubtful; see the notes after them.", "structure": {"cell": {"a": 6.439}, "sites": [["Mg", "4a", 0, 0, 0], ["Au", "4c", 0.25, 0.25, 0.25], ["Sn", "4b", 0.5, 0.5, 0.5]], "relaxed_in": "r²SCAN", "starting_structure": "a measured one from the Crystallography Open Database"}, "values": {"electron_phonon_coupling_lambda": 0.31, "lambda_by_the_element_that_moves": {"Mg": 0.07, "Au": 0.12, "Sn": 0.12}, "three_lowest_branches_share_of_lambda_percent": 41, "most_strongly_coupled_share_of_the_zone_that_gives_half_of_lambda_percent": 36, "superconducting_temperature_K": 0.0, "superconducting_temperature_at_other_mu_star_K": {"0.10": 0, "0.16": 0}, "superconducting_temperature_anisotropic_K": 0.0, "sommerfeld_coefficient_with_phonon_enhancement_mJ_per_K2_per_mol_of_formula_units": 3.1, "states_of_both_spins_at_fermi_level_per_eV_per_atom": 0.33, "plasma_energy_eV": 6.8, "root_mean_square_fermi_speed_1e6_m_per_s": 1.09, "coupling_weighted_logarithmic_mean_phonon_energy_meV": 12, "coupling_weighted_root_mean_square_phonon_energy_meV": 16, "lambda_times_mean_square_phonon_energy_meV2": 83, "phonon_energy_below_which_half_of_lambda_lies_meV": 15, "highest_phonon_energy_meV": 28}, "ground_state": {"method": "r²SCAN", "program": "dft", "energy_above_hull_meV_per_atom": 0, "magnetic_order": "none"}, "notes_on_the_results": {"notes": ["With an eighth of the points on the mesh for the Fermi surface, λ comes out within 1%. The full mesh's density of states is within 3% of the converged one. The phonons' own mesh wasn't refined. The phonons were calculated directly at none of the wavevectors that would double the primitive cell, so an instability there could be missed."]}, "run_times": {"this_property": ["r²SCAN single point (3 atoms, 5×5×5 k-mesh): 4 s on 4 vCPUs (AMD EPYC).", "r²SCAN relaxation, 2 runs (3 atoms, 4 steps): 7 s (8×8×8 k-mesh) and 14 s (15×15×15 k-mesh) on 4 vCPUs (AMD EPYC).", "r²SCAN DFPT electron–phonon coupling with its ground state, Boltzmann resistivity and Eliashberg equations (3 atoms, 9×9×9 k-mesh, 3×3×3 q-mesh, 26×26×26 fine k- and q-mesh): 7.2 min on 16 vCPUs (AMD EPYC).", "Together these used 2.0 vCPU-hours."]}}